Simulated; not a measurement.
{"formula": "Au5SnGe", "space_group": "P4/mmm", "property": "Mössbauer parameters", "of": {"nucleus": "197Au"}, "method": {"name": "r²SCAN", "program": "dft", "known_error": "Those of linear gold(I) were 11 to 38% too small, and those of square-planar gold(III) up to 1.9 mm/s off, most of all where the measured one is near zero."}, "notes": ["Spin–orbit coupling is left out, which can move the gradients at and beside Au and Sn. In our tests it moved some heavy elements' by next to nothing, and Bi's in Bi₂Se₃ by over half."], "values": {"sites": {"Au1": {"isomer_shift_mm_per_s": null, "quadrupole_splitting_mm_per_s": -0.37, "Vzz_1e21_V_per_m2": -3.49, "asymmetry": 0, "Vzz_axis": "along c"}, "Au2": {"isomer_shift_mm_per_s": null, "quadrupole_splitting_mm_per_s": 0.5, "Vzz_1e21_V_per_m2": 4.55, "asymmetry": 0.41, "Vzz_axis": "at right angles to c"}}}, "structure": {"cell": {"a": 4.427, "c": 6.88}, "sites": [["Au", "1a", 0, 0, 0], ["Au", "4i", 0, 0.5, 0.2855], ["Sn", "1c", 0.5, 0.5, 0], ["Ge", "1b", 0, 0, 0.5]], "relaxed_in": "r²SCAN", "starting_structure": "a calculated one from the Alexandria database"}, "ground_state": {"method": "r²SCAN", "program": "dft", "energy_above_hull_meV_per_atom": 97, "magnetic_order": "none"}, "notes_on_the_results": {"notes": ["The parameters are for atoms at rest. Velocities are for the γ ray of 77.3 keV. The splitting has the sign of eQVzz, for the ground level's tabulated quadrupole moment Q of +547 mb (Stone, IAEA, INDC(NDS)-0833, 2021). A site's number counts its element's sites in the structure's order.", "At Au1 the isomer shift comes out as −0.38 mm/s.", "At Au2 the isomer shift comes out as +1.02 mm/s.", "By Löwdin's projections in the DFT code, Au1's d orbitals hold 9.74 electrons, and dxy + dx²−y² − (dxz + dyz)/2 − dz² is −0.01, with z along the axis of Vzz; Au2's d orbitals hold 9.70 electrons, and dxy + dx²−y² − (dxz + dyz)/2 − dz² is −0.07, with z along the axis of Vzz. These counts move charge from anions to cations, so they compare only between sites with like neighbours, and to about 0.03 electron. A positive imbalance makes Vzz more positive, but uneven p orbitals, which aren't counted, often outweigh it.", "The isomer shift is against a source in Pt, from the density at the nucleus by a straight line that is fitted to the measured shifts of 12 sites. It misses those by nearly a fifth of their range, so the shift isn't given as a value."]}, "run_times": {"this_property": ["r²SCAN single point with electric field gradients (7 atoms, 2,904 k-points): 74 s on 4 vCPUs (Intel Xeon).", "r²SCAN single point with electric field gradients on a coarser k-mesh as a check (7 atoms, 1,400 k-points): 61 s on 4 vCPUs (Intel Xeon).", "r²SCAN single point (7 atoms, 640 k-points): 20 s on 4 vCPUs (AMD EPYC).", "Together these used 10 vCPU-minutes."]}}